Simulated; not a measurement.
{"formula": "SrRh6SiSb3", "space_group": "P-6m2", "property": "optical response and colour of a metal", "method": {"name": "r²SCAN", "program": "dft", "known_error": "In our tests on 21 metals, its reflectance near 633 nm missed the measured one by 4 percentage points in the median, but by 19 to 28 in copper, TiN and AuAl₂, and in an earlier test by 38 in VN."}, "notes": ["The spectrum is that of independent particles, without local fields or spin–orbit coupling. The free electrons' damping isn't calculated, but taken as 0.1 eV. The transitions between bands are smeared by 0.1 eV, and their lifetimes, which would smooth peaks and dips, are left out.", "A reflectance is a flat surface's at normal incidence, and the colour is that of its mirror reflection in daylight. They and ε are means over polarisations. The film is free-standing and has that mean ε, and the sunlight is AM1.5G. The sphere is far smaller than the wavelength, and a value for a range is a mean over photon energy. The dip is the lowest clear local minimum from 390 to 750 nm, and its place is only rough.", "The lowest plasmon is taken as the first energy at which ε₁ rises through zero with an ε₂ under 2, or under 5 if that zero is sharp. The strongest peak of energy loss can lie far higher. Over 8 eV ε₁ often grazes zero, so the plasmon can be many eV wide, and another zero could have counted. Its energy hasn't been tested against measurement."], "values": {"unscreened_plasma_energy_of_free_electrons_eV": 3.1, "least_unscreened_plasma_energy_over_polarisations_eV": 3.02, "polarisation_of_plasmon_and_onset": "none, as they are those of the mean ε", "lowest_plasmon_eV": 17.83, "interband_onset_eV": null, "reflectance_percent": {"450 nm": 53, "550 nm": 50, "633 nm": 51, "650 nm": 51}, "permittivity_at_633_nm": {"ε1": 3.7, "ε2": 20}, "dip_in_reflectance": {"wavelength_nm": 560, "reflectance_percent": 49}, "interband_ε2": {"0.5 eV": 38, "0.75 eV": 32, "1 eV": 20, "1.25 eV": 24, "1.5 eV": 26, "2 eV": 19, "3 eV": 14, "5 eV": 6.9}, "colour_CIELAB": {"L*": 77, "a*": 0, "b*": -2, "C*": 2}, "sunlight_absorbed_by_an_opaque_piece_percent": 46, "daylight_through_a_10_nm_film_percent": 22, "width_of_hyperbolic_range_eV": 0.0, "absorption_of_a_small_sphere_in_water_um2_per_um3": {"400 to 700 nm": 14, "700 to 1350 nm": 4.8}, "mean_interband_ε2_from_800_to_2500_nm": 27}, "structure": {"cell": {"a": 7.482, "c": 3.944}, "sites": [["Sr", "1a", 0, 0, 0], ["Rh", "3j", 0.5248, 0.4752, 0], ["Rh", "3k", 0.2111, 0.7889, 0.5], ["Si", "1c", "1/3", "2/3", 0], ["Sb", "3k", 0.8083, 0.1917, 0.5]], "relaxed_in": "r²SCAN", "starting_structure": "a calculated one, made by putting other elements into a structure from the Materials Project or the Crystallography Open Database and relaxing it with the learned potential PET-OMat"}, "ground_state": {"method": "r²SCAN", "program": "dft", "energy_above_hull_meV_per_atom": 0, "magnetic_order": "none"}, "notes_on_the_results": {"notes": ["The free electrons' plasma energy is 3.10 eV (3.1 across c and 3.0 along c). The mean ε₁ first rises through zero at 0.90 eV, but with an ε₂ of 25 that is too damped to count as a plasmon. The lowest zero that is sharp, or has little loss, is the plasmon at 17.83 eV.", "Up to 8 eV, the mean ε₂ of the transitions between bands has a local peak of 27 at 1.4 eV. It is already over 1 at 0.3 eV, the lowest energy that is looked at, so no onset is given. A clear window, in which it stays under 1 just above the plasmon, is looked for only where the plasmon lies under 5 eV.", "At 633 nm, depending on the polarisation, it reflects 50% across c and 52% along c, a contrast of 2 points.", "The absorption of a small sphere of it in water has no strong, clear peak between 0.5 and 5 eV, but rises to 62 μm² per μm³ by 5 eV. The sphere's plasmon needs ε₁ near −3.5 and a small ε₂.", "From 5.03 eV to 5.63 eV, ε₁ is negative for one polarisation and positive for another, and that is the widest of several such stretches. But to count as hyperbolic it has to be larger in size than ε₂ in both, and no such range is 0.05 eV wide. Within that stretch it comes nearest at 5.43 eV, where ε is 0.96 + 6.7i across c and −0.93 + 6.6i along c."]}, "run_times": {"this_property": ["r²SCAN single point with independent-particle optics (11 atoms, 396 k-points, 175 bands, k·p interpolation between the k-points): 1.9 min on 4 vCPUs (AMD EPYC)."]}}